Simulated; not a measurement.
{"formula": "Bi4Ge3O12", "space_group": "I-43d", "property": "infrared spectrum", "method": {"name": "r²SCAN, from the harmonic vibrations at Γ and the Born charges", "program": "dft", "known_error": "In our tests of r²SCAN on 200 measured infrared and Raman lines of 41 crystals, half of the frequencies were within 1.6% and nine in ten within 7%, soft ones worst, but no intensity was compared with a measurement."}, "notes": ["By symmetry, the optical modes are 4A1 + 9E, seen in Raman spectra alone; 14T2, seen in both Raman and infrared spectra; and 5A2 + 14T1, seen in neither.", "The lines are at their harmonic, transverse frequencies. Stability away from Γ wasn't calculated. Only some are described one by one, mostly the strongest. Intensities are areas, averaged over directions and for a mole of the formula as it's written. A relative one has the largest as 100, and is null where symmetry forbids the line. Only the main shares of the kinetic energy are given. A line with no motion named may still stretch bonds.", "The values leave out spin–orbit coupling.", "The remaining notes are on the crystal's structure and ground state.", "With spin–orbit coupling a gap in r²SCAN is usually too narrow, so it needn't be nearer the real one than the gap without."], "caution": "The crystal's structure or ground state is in some doubt; see the notes after the results.", "values": {"infrared_active_lines": 14, "strongest_line_cm-1": 727, "its_intensity_km_per_mol": 5245, "total_intensity_km_per_mol": 16997, "highest_polar_longitudinal_frequency_cm-1": 812, "lines": [{"frequency_cm-1": 50, "symmetry": "T1", "relative_intensity": null, "raman_active": false, "kinetic_energy": "Bi 79%, O 16%"}, {"frequency_cm-1": 148, "symmetry": "T2", "relative_intensity": 34, "raman_active": true, "kinetic_energy": "O 42%, Ge 31%, Bi 27%", "motion": "shifts GeO₄ groups"}, {"frequency_cm-1": 181, "symmetry": "T2", "relative_intensity": 17, "raman_active": true, "kinetic_energy": "O 68%, Ge 28%"}, {"frequency_cm-1": 281, "symmetry": "T2", "relative_intensity": 14, "raman_active": true, "kinetic_energy": "O 86%"}, {"frequency_cm-1": 359, "symmetry": "T2", "relative_intensity": 76, "raman_active": true, "kinetic_energy": "O 70%, Ge 28%", "motion": "bends GeO₄ groups"}, {"frequency_cm-1": 390, "symmetry": "T2", "relative_intensity": 22, "raman_active": true, "kinetic_energy": "O 73%, Ge 24%", "motion": "bends GeO₄ groups"}, {"frequency_cm-1": 695, "symmetry": "T2", "relative_intensity": 56, "raman_active": true, "kinetic_energy": "O 86%", "motion": "stretches Ge–O antisymmetrically"}, {"frequency_cm-1": 727, "symmetry": "T2", "relative_intensity": 100, "raman_active": true, "kinetic_energy": "O 86%", "motion": "stretches Ge–O antisymmetrically"}, {"frequency_cm-1": 814, "symmetry": "E", "relative_intensity": null, "raman_active": true, "kinetic_energy": "O 99%", "motion": "stretches Ge–O symmetrically"}], "all_absorbing_lines_cm-1": [64, 98, 127, 148, 181, 238, 264, 281, 359, 390, 443, 695, 727, 779], "their_relative_intensities": [2, 0, 0, 34, 17, 1, 0, 14, 76, 22, 1, 56, 100, 0]}, "structure": {"cell": {"a": 10.543}, "sites": [["Bi", "16c", 0.0865, 0.0865, 0.0865], ["Ge", "12a", 0.375, 0, 0.25], ["O", "48e", 0.0383, 0.1238, 0.6804]], "relaxed_in": "r²SCAN", "starting_structure": "a measured one from the Crystallography Open Database"}, "measured": ["The measured highest Raman-active phonon that isn't an LO mode is 816 cm⁻¹, at room temperature, by Raman scattering, on a single crystal (Pylypets et al., arXiv:2410.20983, 2024).", "A measured frequency includes anharmonicity, which a harmonic one leaves out, and a mode that the measurement doesn't see can lie higher."], "ground_state": {"method": "r²SCAN", "program": "dft", "energy_above_hull_meV_per_atom": 0, "magnetic_order": "none"}, "notes_on_the_results": {"notes": ["The Born charges, as means over directions and each element's atoms, are 4.26 for Bi, 3.71 for Ge and −2.35 for O. A flat surface's strongest phonon polariton, at which the permittivity is −1, lies at 792 cm⁻¹.", "The remaining notes are on the crystal's structure and ground state.", "The ground state's band edges weren't searched for again with spin–orbit coupling, so its gap with that may be too wide.", "Without spin–orbit coupling, a wide gap in r²SCAN of an oxide of Bi is typically within about 10% of the measured edge of absorption."]}, "run_times": {"this_property": ["r²SCAN DFPT Γ-point phonons, permittivity and Born charges with their ground state (38 atoms, 3×3×3 k-mesh): 12 min on 16 vCPUs (Intel Xeon)."]}}